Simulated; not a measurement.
{"formula": "Rh2PtZn3", "space_group": "P-3m1", "property": "optical response and colour of a metal", "method": {"name": "r²SCAN", "program": "dft", "known_error": "In our tests on 21 metals, its reflectance near 633 nm missed the measured one by 4 percentage points in the median, but by 19 to 28 in copper, TiN and AuAl₂, and in an earlier test by 38 in VN."}, "notes": ["The spectrum is that of independent particles, without local fields or spin–orbit coupling. The free electrons' damping isn't calculated, but taken as 0.1 eV. The transitions between bands are smeared by 0.1 eV, and their lifetimes, which would smooth peaks and dips, are left out.", "A reflectance is a flat surface's at normal incidence, and the colour is that of its mirror reflection in daylight. They and ε are means over polarisations. The film is free-standing and has that mean ε, and the sunlight is AM1.5G. The sphere is far smaller than the wavelength, and a value for a range is a mean over photon energy.", "The lowest plasmon is taken as the first energy at which ε₁ rises through zero with an ε₂ under 2, or under 5 if that zero is sharp. The strongest peak of energy loss can lie far higher. Over 8 eV ε₁ often grazes zero, so the plasmon can be many eV wide, and another zero could have counted. Its energy hasn't been tested against measurement."], "values": {"unscreened_plasma_energy_of_free_electrons_eV": 6.13, "least_unscreened_plasma_energy_over_polarisations_eV": 5.81, "polarisation_of_plasmon_and_onset": "none, as they are those of the mean ε", "lowest_plasmon_eV": 19.26, "interband_onset_eV": null, "reflectance_percent": {"450 nm": 51, "550 nm": 55, "633 nm": 54, "650 nm": 54}, "permittivity_at_633_nm": {"ε1": -1.8, "ε2": 19}, "interband_ε2": {"0.5 eV": 27, "0.75 eV": 17, "1 eV": 17, "1.25 eV": 15, "1.5 eV": 16, "2 eV": 18, "3 eV": 11, "5 eV": 4.6}, "plasmonic_quality_−ε1/ε2_at_633_nm": 0.1, "colour_CIELAB": {"L*": 79, "a*": -1, "b*": 4, "C*": 4}, "sunlight_absorbed_by_an_opaque_piece_percent": 38, "daylight_through_a_10_nm_film_percent": 26, "width_of_hyperbolic_range_eV": 0.0, "absorption_of_a_small_sphere_in_water_um2_per_um3": {"400 to 700 nm": 19, "700 to 1350 nm": 7.0}, "mean_interband_ε2_from_800_to_2500_nm": 17}, "structure": {"cell": {"a": 4.244, "c": 10.398}, "sites": [["Rh", "1a", 0, 0, 0], ["Rh", "1b", 0, 0, 0.5], ["Rh", "2d", "1/3", "2/3", 0.1673], ["Pt", "2d", "1/3", "2/3", 0.6672], ["Zn", "2c", 0, 0, 0.2473], ["Zn", "2d", "1/3", "2/3", 0.4167], ["Zn", "2d", "1/3", "2/3", 0.9193]], "relaxed_in": "r²SCAN", "starting_structure": "a calculated one from the Alexandria database"}, "ground_state": {"method": "r²SCAN", "program": "dft", "energy_above_hull_meV_per_atom": 0, "magnetic_order": "none"}, "notes_on_the_results": {"notes": ["The free electrons' plasma energy is 6.13 eV (6.3 across c and 5.8 along c). The mean ε₁ first rises through zero at 4.74 eV, but with an ε₂ of 5.0 that is too damped to count as a plasmon. The lowest zero that is sharp, or has little loss, is the plasmon at 19.26 eV.", "Up to 8 eV, the mean ε₂ of the transitions between bands has local peaks of 18 at 2.0 eV and 7.6 at 5.8 eV. It is already over 1 at 0.3 eV, the lowest energy that is looked at, so no onset is given. A clear window, in which it stays under 1 just above the plasmon, is looked for only where the plasmon lies under 5 eV.", "Between 0.5 and 5 eV, a small sphere of it in water absorbs with its most prominent peak at 4.61 eV, where its cross-section for each volume is 68 μm² per μm³ and ε is −0.42 + 5.3i. The sphere's plasmon needs ε₁ near −3.5 and a small ε₂.", "From 5.99 eV to 6.07 eV, ε₁ is negative for one polarisation and positive for another. But to count as hyperbolic it has to be larger in size than ε₂ in both, and no such range is 0.05 eV wide. Within that stretch it comes nearest at 6.04 eV, where ε is −0.03 + 6.4i across c and 0.15 + 6.1i along c."]}, "run_times": {"this_property": ["r²SCAN single point with independent-particle optics (12 atoms, 450 k-points, 171 bands, k·p interpolation between the k-points): 1.9 min on 4 vCPUs (AMD EPYC)."]}}